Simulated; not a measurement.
{"formula": "Mg6Ag10Zn", "space_group": "P-31m", "property": "plasma frequency and Fermi velocity", "method": {"name": "r²SCAN", "program": "The DFT code and BoltzTraP2 26.3.1", "known_error": "In our tests on 28 metals, its plasma frequencies missed the measured ones by 13% in the median and were mostly too high, most of all in the magnets Fe and FeSn, at 1.7 and 2.6 times the measured."}, "notes": ["BoltzTraP2 interpolated the bands from 1524 irreducible k-points. The sums over the Fermi surface are at 300 K, without spin–orbit coupling. The plasma frequency is Drude's, unscreened. All electrons are taken to have one mean free path λ, which isn't calculated. Correlations that make electrons heavier are left out."], "values": {"plasma_frequency_eV": 6.78, "rms_fermi_velocity_1e5_m_per_s": 10.1, "resistivity_times_mean_free_path_1e-16_ohm_m2": 11.6, "lowest_plasma_frequency_eV": 6.77, "highest_plasma_frequency_eV": 6.78, "resistivity_times_mean_free_path_along_best_axis_1e-16_ohm_m2": 11.4, "resistivity_times_mean_free_path_along_worst_axis_1e-16_ohm_m2": 11.7}, "structure": {"cell": {"a": 7.946, "c": 5.618}, "sites": [["Mg", "6k", 0.3513, 0, 0.1802], ["Ag", "2c", "1/3", "2/3", 0], ["Ag", "2d", "1/3", "2/3", 0.5], ["Ag", "6k", 0.2979, 0, 0.6697], ["Zn", "1a", 0, 0, 0]], "relaxed_in": "r²SCAN", "starting_structure": "a calculated one from the Alexandria database"}, "ground_state": {"method": "r²SCAN", "program": "dft", "energy_above_hull_meV_per_atom": 88, "magnetic_order": "none"}, "notes_on_the_results": {"notes": ["The plasma frequency is 6.77 eV in the ab plane and 6.78 along c, with a root mean square of 6.78. On their own k-mesh, these sums have 0.31 states per eV and atom at the Fermi level.", "The resistivity times λ is 11.7 × 10⁻¹⁶ Ω m² in the ab plane and 11.4 along c, with a harmonic mean of 11.6."]}, "run_times": {"this_property": ["r²SCAN single point with band energies, 11 runs (17 atoms, 175 k-points): from 13 s (bands at 44 k-points) to 2.4 min (bands at 320 k-points) on 16 vCPUs (Intel Xeon), summing to 11 min.", "BoltzTraP2, band interpolation and Boltzmann transport, 5 runs (17 atoms): from 9 s (6 bands, 44 irreducible k-points) to 23 s (7 bands, 1,524 irreducible k-points) on 4 vCPUs (AMD EPYC), summing to 64 s.", "Together these used 2.9 vCPU-hours."]}}